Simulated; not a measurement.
{"formula": "YTaO4", "space_group": "P2/c", "property": "a calculation that gave no result", "of": "the paramagnet's gap, local moments and mass enhancement, from its d electrons' repulsion", "method": {"name": "DFT+DMFT, starting from the crystal as relaxed in r²SCAN", "program": "Quantum ESPRESSO 7.5", "settings": {"double_counting": "following", "bands": "pbesol", "kelvin": 600, "anion_u": true}, "in_general": "Dynamical mean-field theory solves open d shells' density–density repulsion by quantum Monte Carlo, without magnetic order, spin–orbit coupling or correlations between atoms. It starts from DFT, with a fixed U lowering anions' p levels. U is from linear response (±0.5 eV), and J 70% of the atom's. Gaps are mostly within 1 eV of measurement (Fe₂O₃'s is nearly doubled), γ within about threefold. Some Mott insulators stay metallic. This calculation starts from PBEsol's bands. In our tests its gaps on r²SCAN's and PBEsol's bands differed by up to about 0.8 eV, either way. On r²SCAN's its γ was lower in 9 of 10 metals, typically by 15%, and so further below measurement in 8. On r²SCAN's bands over a third of the high-spin oxides of Mn, Fe and Co didn't settle, and so got no values. On PBEsol's, the fluoride MnF₂'s gap is 2 to 4 eV too narrow. Quantum ESPRESSO gives the bands and U. TRIQS gives the orbitals and lattice sums, and w2dynamics the Monte Carlo, which TRIQS repeats. Our own scripts run the loop, fit the self-energy, and derive gaps, masses and γ."}, "notes": ["Its times may leave out other runs that it had begun."], "structure": {"cell": {"a": 5.115, "b": 5.459, "c": 5.305, "beta": 96.46}, "sites": [["Y", "2e", 0, 0.234, 0.25], ["Ta", "2f", 0.5, 0.6947, 0.25], ["O", "4g", 0.2512, 0.0841, 0.5994], ["O", "4g", 0.2683, 0.4367, 0.9925]], "relaxed_in": "r²SCAN", "starting_structure": "a measured one from the Crystallography Open Database"}, "notes_on_the_results": {"notes": ["In PBEsol without spin, the d shell of Ta has under 0.25 states in the nearest 1.5 eV of the filled bands or of the empty ones. That is this method's cut-off, so it finds no open shell to correlate."]}, "run_times": {"this_calculation": ["Quantum ESPRESSO, PBEsol ground state with its orbital projections (12 atoms): 25 s on 16 vCPUs (Intel Xeon)."]}}